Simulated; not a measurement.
{"formula": "Ti2Pt3Cu2", "space_group": "C2/m", "property": "relaxed structure and formation energy", "method": {"name": "r²SCAN", "program": "our DFT code", "known_error": "On alloys and other crystals with few anions or none in our tests, it missed measured formation enthalpies by 0.05 eV per atom and volumes by 1.5% on average. Its competing phases and elements may have used any of our builds. Put on one zero, their energies agreed within 0.13 meV per atom in nine of ten, but about one magnetic run in fifty ended in another state."}, "notes": ["A learned potential took the relaxation's first steps, and DFT finished it. No distortion of lower symmetry was looked for, except any that an order of spins or orbitals brings, so the crystal may be unstable against one.", "The values with spin–orbit coupling rest on a further run, with no atom moved. All the others leave it out. In our tests on six compounds, our DFT code and VASP differed by 0.01 eV per atom on average in the coupling's effect on the formation energy.", "The hull is built from a list of measured and predicted phases of these elements, in the same method. Most of those were relaxed by a learned potential and then loosely by DFT, which in a few left the potential's cell as it was.", "In our tests the cohesive energies of 22 transition metals missed by 0.4 eV per atom on average, and a compound carries its elements' errors in proportion.", "The states at the Fermi level are averaged over about 0.1 eV.", "A label such as Pt1 counts that element's sites, in the structure's order.", "The formation energy is relative to ω-Ti (lower in r²SCAN than its usual form), fcc Pt and fcc Cu.", "Our list of phases has no other structure of this formula, so none was compared."], "structure": {"cell": {"a": 8.294, "b": 4.003, "c": 6.169, "beta": 101.07}, "sites": [["Ti", "4i", 0.2987, 0, 0.8308], ["Pt", "2a", 0, 0, 0], ["Pt", "4i", 0.4037, 0, 0.272], ["Cu", "4i", 0.1317, 0, 0.4328]], "relaxed_in": "r²SCAN", "before_relaxation": {"source": "a calculated one from the Alexandria database", "space_group": "C2/m", "cell": {"a": 8.37, "b": 4.025, "c": 6.239, "beta": 101.13}, "sites": [["Ti", "4i", 0.2979, 0, 0.8321], ["Pt", "2a", 0, 0, 0], ["Pt", "4i", 0.4049, 0, 0.2714], ["Cu", "4i", 0.1332, 0, 0.4327]]}}, "values": {"formation_energy_eV_per_atom": -0.689, "energy_above_hull_meV_per_atom": 73, "cohesive_energy_eV_per_atom": 5.57, "band_gap_eV": 0.0, "states_at_fermi_level_per_eV_per_atom": 0.49, "unenhanced_sommerfeld_coefficient_mJ_per_K2_per_mol_of_atoms": 1.14, "density_g_per_cm3": 13.35, "volume_Å3_per_atom": 14.36, "magnetic_order": "none", "formation_energy_with_spin_orbit_eV_per_atom": -0.678, "band_gap_with_spin_orbit_eV": 0.0, "states_at_fermi_level_with_spin_orbit_per_eV_per_atom": 0.48, "dimensions_of_bonding": 3, "is_polar": false, "nearest_neighbours_Å": {"Cu–Cu": 2.48, "Ti–Cu": 2.58, "Ti–Pt": 2.61, "Pt–Cu": 2.63}, "neighbours": {"Ti": "3 Cu (1 at 2.58 and 2 at 2.71 Å), 7 Pt at 2.61 to 2.87 Å and 2 Ti at 3.11 Å [cuboctahedron]", "Pt1": "2 Cu at 2.68 Å, 6 Ti (4 at 2.69 and 2 at 2.87 Å) and 4 Pt at 2.82 Å [cuboctahedron]", "Pt2": "4 Ti (2 at 2.61, 1 at 2.66 and 1 at 2.69 Å), 5 Cu (1 at 2.63, 2 at 2.76 and 2 at 2.80 Å) and 3 Pt (2 at 2.82 and 1 at 2.96 Å) [cuboctahedron]", "Cu": "3 Cu (1 at 2.48 and 2 at 2.81 Å), 3 Ti (1 at 2.58 and 2 at 2.71 Å) and 6 Pt at 2.63 to 2.80 Å [cuboctahedron]"}, "lowest_mixture_of_other_formulas": [{"formula": "TiPt2Cu", "space_group": "I4/mmm", "share_of_atoms": 0.571, "formation_energy_eV_per_atom": -0.822, "structure_is_from": "Alexandria"}, {"formula": "TiPtCu", "space_group": "I4mm", "share_of_atoms": 0.429, "formation_energy_eV_per_atom": -0.682, "structure_is_by_analogy": true}], "energy_above_that_mixture_meV_per_atom": 73}, "notes_on_the_results": {"notes": ["No lower state came from starting with parallel or opposed spins."]}, "run_times": {"relaxation_and_ground_state": ["The learned potential PET-MAD, first guess at the structure, which DFT may not use (7 atoms): 14 s on 4 vCPUs (Intel Xeon).", "Our DFT code, r²SCAN single point, 7 runs (7 atoms): from 13 s (100 k-points, spin-polarised) to 24 s (360 k-points, spin-polarised, light settings) on 4 vCPUs (AMD EPYC), summing to 2.1 min.", "Our DFT code, r²SCAN single point, 5 runs: from 9 s (7 atoms, 972 k-points) to 19 s (14 atoms, 192 k-points, spin-polarised, light settings) on 16 vCPUs (AMD EPYC), summing to 74 s.", "Our DFT code, r²SCAN relaxation (7 atoms, 400 k-points, 5 steps): 11 s on 16 vCPUs (AMD EPYC).", "Our DFT code, r²SCAN single point with band energies (7 atoms, 480 k-points, bands at 641 k-points): 12 s on 16 vCPUs (AMD EPYC).", "Our DFT code, r²SCAN single point with density of states (7 atoms, 196 k-points, 1,568-point k-mesh for the density of states): 8 s on 16 vCPUs (AMD EPYC).", "Our DFT code, r²SCAN+SOC single point with density of states (7 atoms, 196 k-points, 1,568-point k-mesh for the density of states): 18 s on 16 vCPUs (AMD EPYC).", "Together these used 42 vCPU-minutes."]}}